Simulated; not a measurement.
{"formula": "RbTlO", "space_group": "C2/m", "property": "band gap", "method": {"name": "HSE06, without phonons or spin–orbit coupling, but for the values that name the coupling", "program": "dft", "known_error": "In our tests on 150 semiconductors to which it gave 1 to 4 eV, HSE06 missed the measured gap by 0.3 eV on average, and was up to about 1 eV too narrow in ionic ones."}, "notes": ["HSE06's band edges were sought on its k-mesh, at points where the ground state's bands lie at or near their edges, and where its own levels pointed to a narrower gap. So a place that symmetry doesn't fix is usually taken from those bands, and is only rough.", "The change that spin–orbit coupling makes to the gap is from HSE06 made self-consistent with it.", "Coordinates of k are in the reciprocal axes of the conventional cell."], "values": {"band_gap_eV": 1.96, "gap_type": "indirect", "valence_top_at": "near k = (0, 0.4, 0)", "conduction_bottom_at": "near k = (0.74, 0, 0.38)", "least_direct_gap_eV": 2.59, "least_direct_gap_at": "near k = (1.23, 0, −0.39)", "band_gap_with_spin_orbit_eV": 1.95, "least_direct_gap_with_spin_orbit_eV": 2.59}, "structure": {"cell": {"a": 13.405, "b": 3.645, "c": 6.361, "beta": 106.72}, "sites": [["Rb", "4i", 0.1239, 0, 0.3442], ["Tl", "4i", 0.3579, 0, 0.1476], ["O", "4i", 0.2489, 0, 0.7896]], "relaxed_in": "r²SCAN+rVV10", "starting_structure": "a calculated one from the Materials Project"}, "ground_state": {"method": "r²SCAN+rVV10", "program": "dft", "energy_above_hull_meV_per_atom": 0, "band_gap_eV": 1.54, "band_gap_with_spin_orbit_eV": 1.53, "magnetic_order": "none"}, "run_times": {"this_property": ["HSE06 single point with band energies, 2 runs (6 atoms): 8 s (36 k-points, bands at 3 k-points) and 9 s (80 k-points, bands at 6 k-points) on 16 vCPUs (AMD EPYC).", "HSE06+SOC single point with band energies (6 atoms, 36 k-points, bands at 3 k-points): 30 s on 16 vCPUs (AMD EPYC).", "Together these used 13 vCPU-minutes."]}}